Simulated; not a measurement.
{"formula": "ZrOF2", "space_group": "Pca2_1", "property": "Seebeck coefficient against doping and temperature", "of": {"carriers": "electrons"}, "method": {"name": "Boltzmann equation at a constant relaxation time, on r²SCAN's bands with spin–orbit coupling and without rVV10", "program": "The DFT code and BoltzTraP2 26.3.1", "known_error": "In our only tests with gaps over 1 eV in r²SCAN, on three oxides and TiCoSb, whose gaps reach 2.2 eV, it fell short of all 14 measured coefficients, typically by a third."}, "notes": ["BoltzTraP2 interpolated the bands from 293 k-points that symmetry leaves distinct, and misses further points near the edges by about 1 meV.", "Each mass is that of one parabolic band with as many electrons and the same conductivity or Seebeck coefficient.", "While one sign of carrier conducts, the coefficient depends on how the relaxation time changes with energy, and not on its length. The second set of values has scattering in proportion to the density of states, which in doped crystals missed measurements by more, nearly always falling short, and sometimes had the wrong sign.", "Doping only moves the Fermi level in the static crystal's bands, which is crude at 10²¹ per cm³. Phonon drag and polarons are left out, and whether the crystal can be so doped or so heated isn't calculated.", "The remaining notes are on the crystal's structure and ground state.", "The gap of a halide in r²SCAN+rVV10 is typically 25 to 35% too narrow, by our tests."], "caution": "Some of these results are doubtful; see the notes after them.", "values": {"net_doping_per_cm3": [1e+18, 1e+19, 1e+20, 1e+21], "seebeck_coefficient_microvolt_per_K": {"300 K": [-768, -569, -372, -178], "600 K": [-828, -629, -431, -233], "900 K": [-856, -658, -460, -261]}, "seebeck_coefficient_with_scattering_by_density_of_states_microvolt_per_K": {"300 K": [-720, -522, -327, -152], "600 K": [-810, -612, -414, -221], "900 K": [-845, -647, -448, -251]}, "seebeck_coefficient_by_axis_microvolt_per_K": {"a": {"300 K": [-802, -604, -406, -214], "600 K": [-862, -664, -466, -267], "900 K": [-888, -690, -491, -292]}, "b": {"300 K": [-707, -509, -310, -111], "600 K": [-762, -564, -365, -166], "900 K": [-798, -600, -401, -203]}, "c": {"300 K": [-766, -567, -369, -174], "600 K": [-820, -622, -424, -225], "900 K": [-847, -649, -450, -251]}}, "conductivity_over_relaxation_time_1e18_per_ohm_m_s": {"300 K": [0.0069, 0.069, 0.69, 6.5], "600 K": [0.0055, 0.055, 0.55, 5.3], "900 K": [0.0046, 0.046, 0.46, 4.4]}, "conductivity_over_relaxation_time_by_axis_1e18_per_ohm_m_s": {"a": {"300 K": [0.0036, 0.036, 0.36, 3.7], "600 K": [0.0038, 0.038, 0.38, 3.8], "900 K": [0.0037, 0.037, 0.37, 3.7]}, "b": {"300 K": [0.0015, 0.015, 0.14, 1.1], "600 K": [0.0007, 0.007, 0.068, 0.58], "900 K": [0.00043, 0.0043, 0.043, 0.38]}, "c": {"300 K": [0.016, 0.16, 1.6, 15], "600 K": [0.012, 0.12, 1.2, 11], "900 K": [0.0097, 0.096, 0.96, 9.2]}}, "fermi_level_above_the_conduction_band_bottom_eV": {"300 K": [-0.17, -0.11, -0.05, 0.02], "600 K": [-0.39, -0.27, -0.15, -0.03], "900 K": [-0.63, -0.45, -0.27, -0.09]}, "conductivity_mass_in_electron_masses": {"300 K": [4.1, 4.1, 4.1, 4.3], "600 K": [5.1, 5.1, 5.1, 5.4], "900 K": [6.1, 6.1, 6.2, 6.4]}, "seebeck_mass_in_electron_masses": {"300 K": [8.4, 8.4, 8.3, 7.9], "600 K": [6.6, 6.6, 6.6, 6.4], "900 K": [5.5, 5.5, 5.5, 5.3]}, "highest_power_factor_over_relaxation_time_1e10_W_per_m_K2_s": {"300 K": 21, "600 K": 29, "900 K": 30}, "doping_at_that_power_factor_per_cm3": {"300 K": 1e+21, "600 K": 1e+21, "900 K": 1e+21}, "seebeck_coefficient_at_that_power_factor_microvolt_per_K": {"300 K": -178, "600 K": -233, "900 K": -261}, "gap_of_these_bands_eV": 4.75}, "structure": {"cell": {"a": 5.267, "b": 7.444, "c": 4.997}, "sites": [["Zr", "4a", 0.0247, 0.1815, 0], ["O", "4a", 0.1449, 0.0388, 0.3427], ["F", "4a", 0.1831, 0.3361, 0.6978], ["F", "4a", 0.2063, 0.7037, 0.7941]], "relaxed_in": "r²SCAN+rVV10", "starting_structure": "a calculated one from the Open Quantum Materials Database"}, "ground_state": {"method": "r²SCAN+rVV10", "program": "dft", "energy_above_hull_meV_per_atom": 52, "magnetic_order": "none"}, "notes_on_the_results": {"notes": ["The bands have a gap of 4.75 eV, against a gap of 4.76 eV without spin–orbit coupling.", "Within 0.3 eV of their bottom, the conduction bands have minima at a point near k = (0.18, 0, 0.37) (2 valleys, in one spin–orbit branch), at a point near k = (0, 0, 0.37) (2 valleys, in one spin–orbit branch, 0.01 eV higher), at the zone-boundary point k = (0, 0.5, 0) (one valley, 0.08 eV higher), at a point near k = (0.5, 0, 0.35) (2 valleys, 0.17 eV higher) and further off at other points. Here k is in the reciprocal axes of the conventional cell. Valleys with a barrier of under 15 meV between them count as one. Where the coupling parts the spins, a valley that is named for a point may lie beside it.", "The values without an axis are for grains of all orientations side by side. It can conduct under 5% as well along b as it does at best, so the coefficient there is of little use.", "The highest power factor is sought among the dopings of 10¹⁷ to 10²¹ per cm³ that give the coefficient the carriers' own sign, and leave the Fermi level within 0.5 eV of the gap. At 300, 600 and 900 K it is still rising at one of those limits."]}, "run_times": {"this_property": ["r²SCAN single point, 2 runs (16 atoms): 9 s (75 k-points) and 27 s (200 k-points) on 4 vCPUs (AMD EPYC).", "r²SCAN single point with band energies (16 atoms, 75 k-points, bands at 91 k-points): 11 s on 16 vCPUs (AMD EPYC).", "r²SCAN single point with band energies, 2 runs (16 atoms, 75 k-points): 12 s (bands at 17 k-points) and 18 s (bands at 21 k-points) on 4 vCPUs (AMD EPYC).", "r²SCAN+SOC single point with band energies, 3 runs (16 atoms, 75 k-points): from 14 s (bands at 45 k-points) to 45 s (bands at 187 k-points) on 16 vCPUs (AMD EPYC), summing to 93 s.", "BoltzTraP2, band interpolation and Boltzmann transport (16 atoms, 24 bands, 293 irreducible k-points): 9 s on 4 vCPUs (Intel Xeon).", "BoltzTraP2, band interpolation and search for valleys (16 atoms, 24 bands, 293 irreducible k-points): 3 s on 4 vCPUs (Intel Xeon).", "Together these used 33 vCPU-minutes."]}}